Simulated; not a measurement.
{"formula": "ZnGa2SeS3", "space_group": "P1", "property": "refractive index and optical absorption", "method": {"name": "r²SCAN by independent particles, moved to HSE06's gap, without excitons, local fields, phonons or spin–orbit coupling", "program": "dft", "known_error": "In our tests on 54 crystals with direct gaps over 1.2 eV, it missed the refractive index measured below the gap by 3% on average, while Abbe numbers were about a quarter too high, and absorption near the edge was often only half the measured."}, "notes": ["The onsets share the error of HSE06's gap. In our tests on 150 semiconductors to which it gave 1 to 4 eV, HSE06 missed the measured gap by 0.3 eV on average, and was up to about 1 eV too narrow in ionic ones.", "The remaining notes are on the crystal's structure and ground state.", "The gap in r²SCAN is typically 20 to 30% too narrow, by our tests."], "values": {"refractive_index_at_long_wavelengths": 2.4, "electronic_permittivity": 5.74, "refractive_index_at_589_nm": 2.51, "refractive_index_at_589_nm_by_polarisation": {"at 30° from b": 2.51, "at 34° from a": 2.51, "at 42° from c": 2.53}, "birefringence_at_long_wavelengths": 0.015, "birefringence_at_589_nm": 0.019, "abbe_number": 15, "onset_of_direct_absorption_at_1_per_μm_eV": 3.27, "onset_above_band_gap_eV": 0.11, "onset_of_direct_absorption_at_10_per_μm_eV": 4.04, "direct_absorption_at_589_nm_per_μm": 0, "efficiency_of_an_ideal_solar_cell_0.5_μm_thick_by_direct_absorption_percent": 2.5}, "structure": {"cell": {"a": 5.367, "b": 5.395, "c": 6.439, "alpha": 113.85, "beta": 113.92, "gamma": 90.7}, "sites": [["Zn", "1a", 0, 0, 0], ["Ga", "1a", 0.5099, 0.4934, 0.0032], ["Ga", "1a", 0.7643, 0.2554, 0.5097], ["Se", "1a", 0.3805, 0.8648, 0.2775], ["S", "1a", 0.1361, 0.1239, 0.7465], ["S", "1a", 0.6237, 0.6164, 0.7463], ["S", "1a", 0.8846, 0.3821, 0.2589]], "relaxed_in": "r²SCAN", "starting_structure": "a calculated one from the Open Quantum Materials Database"}, "ground_state": {"method": "r²SCAN", "program": "dft", "energy_above_hull_meV_per_atom": 4, "magnetic_order": "none"}, "notes_on_the_results": {"notes": ["Every transition is moved up by 0.57 eV, which makes the least direct gap 3.16 eV, as in HSE06. That is also its band gap.", "The transition across r²SCAN's least direct gap, at Γ, is allowed: its Kane energy 2|p|²/m is 3.11 eV, as a mean over polarisations. Another strong transition lies only 0.13 eV higher, and isn't counted.", "Some polarisation reaches 1 per μm at 3.18 eV, and at 3.32 eV all of them do, a spread of 0.14 eV. The first polarisation lies at 19° from c and the last at 52° from b, 87° apart.", "Up to 10 eV, the mean ε₂, smoothed, has a peak of 11 at 6.9 eV.", "Sunlight (AM1.5G) offers 1.2 mA/cm² above the band gap of 3.16 eV, of which a film 500 nm thick on a mirror, with no reflection at its front, absorbs 1.0. With only the radiative loss of a perfect absorber with that gap, a film's efficiency would be 2.5%."]}, "run_times": {"this_property": ["HSE06 single point with band energies (7 atoms, 72 k-points, bands at 2 k-points): 22 s on 16 vCPUs (AMD EPYC).", "r²SCAN single point with independent-particle optics, 2 runs (7 atoms, 150 k-points): 23 s (1 k-point for the optics, 14 empty bands) and 3.6 min (30 empty bands) on 4 vCPUs (AMD EPYC).", "Together these used 22 vCPU-minutes."]}}